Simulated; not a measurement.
{"kind": "the pinning of a ferroelectric domain wall by a point defect", "material": "Hf₀.₅Zr₀.₅O₂ (ordered, in planes that alternate along c)", "phase": "the polar orthorhombic phase (Pca2₁), with its long axis a, its polar and spacer layers of oxygen stacked along b, and its polar axis c. Its non-polar parent is taken as the cubic fluorite", "condition": "on its own relaxed lattice", "wall": "180° wall on (110), with the tetragonal pattern reversed and the polar layers in register", "domains": "B is A under the operation (a,b,−c) about a cation's site of the cubic fluorite. The tetragonal pattern is the oxygen columns' alternating shift along a.", "route": "As the wall moves, the threefold oxygens pass through the cations' plane, into the next tetrahedron along c.", "defect": "a vacancy of O, neutral", "site": "at (0.25, 0.75, 0.25) of the non-polar parent's cell. The oxygen's site has 3 cation neighbours in A and 3 in B", "method": "Plane-wave PAW DFT at 0 K, with no applied field and no zero-point energy, in our DFT code, whose builds are named with the runs below. The main method is r²SCAN+rVV10, on whose forces the structures were relaxed. The periodic cell has 216 sites and two walls, and is 33 Å long. Its vectors are held at the clean cell's, midway through a step. The defect repeats every 8.9 Å along the wall, one to 74 Å², and every energy is for that area. One wall was put at 4 places, 3.6 Å apart. At each, the defect began on its own site, wherever the switching had carried that, and its diffusion wasn't searched. Deep in a domain the defect lies 10.0 Å or more from either wall. Each time DFT relaxed it, the learned potential PET-MAD then relaxed 11 shaken copies, and DFT tried the lowest other forms that it found, and those from the wall's other places, if any. PET-MAD also relaxed up to 22 starts each time with one nearby oxygen moved by about 1 Å. DFT tried up to three low forms from those, and any like forms from the other places, short of a hop, which lowered none of the structures. Switching carries the defect along, and a wall that leaves it behind wasn't calculated. A wall's stated distance leaves out any slide or lean of under a fifth of a step. At its lowest place, the host's moves and any empty site count from a clean cell whose wall lies only about there, which can shift them by 0.1 Å or more. A climbing elastic band joins each place to the next. It began on the clean wall's path, and on another too where PET-MAD found a lower one from other orders of the moving rows. The values in r²SCAN, PBEsol, LDA and HSE06 are single points on the main method's structures, stretched to each one's own lattice, which tend to agree better than separate relaxations would. Our DFT code's energies are on a shifted 2×2×1 k-mesh, at a cutoff of 540 eV (510 in HSE06). Its search for lower electronic states was on for each of those points. They began as closed shells, and all of the main method's were also tested with spin.", "numerical_checks": "For 55 cases in AlN, GaN and ZnO, a cell of 1.5 or 2 times the area, with longer columns, changed 54 bindings by 0.012 eV on average (7% of their mean size, and 0.15 eV at most, though some under 0.04 eV rose by half or more), and one by 0.22 eV, or 46% (GaN's N vacancy with a charge of +3, which took another form in the wider cell). But the barrier through the defect, less the clean wall's, fell in 46 of the 47 that have one, on average by about 100% of its mean size, and in nine enough to change its sign. For three defects in PbTiO₃, at 2.25 times the area, those two changes were 27% and 87%. For six at HfO₂'s Pbca wall, at twice the area, they were 7% and 104%, and for a charged vacancy the second changed sign. At another of HfO₂'s (010) walls three bindings fell by 8 to 38%, most for a charged vacancy that had held the wall partway through a step. So barriers, and such bindings, hold only for the cell that is named. Other walls of fluorites, and the niobates, hadn't been compared so. In 16 cases VASP's bindings on the same structures differed by 4% on average. Three times as many shaken copies changed none of 15 defects in AlN, HfO₂ and PbTiO₃ by over 1 meV, but shakes can miss a lower form altogether. Only fluorites can have had such starts, and the method says if they did. ", "series": ["The 180° wall on (110), with the tetragonal pattern reversed and the polar layers in register, moving so that the threefold oxygens pass through the cations' plane, into the next tetrahedron along c, in Hf₀.₅Zr₀.₅O₂ (ordered, in planes that alternate along c), on its own relaxed lattice, with a defect at (0.25, 0.75, 0.25) of the non-polar parent's cell, in a supercell of 216 sites, changing the defect", "The 180° wall on (110), with the tetragonal pattern reversed and the polar layers in register, moving so that the threefold oxygens pass through the cations' plane, into the next tetrahedron along c, with a vacancy of O, neutral, at (0.25, 0.75, 0.25) of the non-polar parent's cell, in a supercell of 216 sites, changing the crystal"], "lab_check": "No measured wall energy, barrier or binding energy was found for HfO₂ or ZrO₂, so these values are unchecked. Of the first twelve 180° walls calculated in Hf₀.₅Zr₀.₅O₂, the main method's lowest is the one that is locally Pbca, which is the one that has been imaged (PMC8814215). That is a weak test, since earlier calculations agree. A preprint's line scans find more La at two of HfO₂'s walls than in the domains (arXiv:2603.15041), and our mark, set beforehand, was that La paired with a vacancy binds by over 0.05 eV at more than half of the walls. It does so at four of the six that were calculated, one of them by only 0.07 eV, and the other two give no binding, since the vacancy hops. That too is weak, as it tests only a sign, and our rule for telling a hop was settled after those runs.", "doubts": ["Some of these results are doubtful; see the notes after them."], "frame": "The wall lies in the xy plane, with the domain A above it and B below, and a step moves it upwards, so that B grows. From the non-polar parent, A's cations are shifted against its anions towards +x, and B's towards −x, and at a 90° wall both towards +z as well. A row is a line of atoms along x.", "meanings": "The binding energy is how far the lowest of the wall's places lies below the defect deep in the domain that it prefers. It's about zero or negative for a defect that repels the wall. It's counted from the named site, and another may be far lower even in a domain. The highest climb is the largest rise from any place to a later one as the wall passes, where steps beyond those calculated are taken to have the clean barrier.", "binding_energy_eV": {"r²SCAN+rVV10": 0.291, "r²SCAN": 0.302, "PBEsol": 0.287, "LDA": 0.293, "HSE06": 0.316}, "energy_deep_in_B_less_that_deep_in_A_eV": {"r²SCAN+rVV10": -0.001, "r²SCAN": -0.002, "PBEsol": -0.001, "LDA": 0.0, "HSE06": -0.003}, "clean_wall's_barrier_eV": {"r²SCAN+rVV10": 0.245, "r²SCAN": 0.262, "PBEsol": 0.256, "LDA": 0.257, "HSE06": 0.283}, "barrier_of_the_step_through_the_defect_upwards_and_downwards_eV": {"r²SCAN+rVV10": [0.215, 0.456], "r²SCAN": [0.229, 0.481], "PBEsol": [0.226, 0.454], "LDA": [0.221, 0.454], "HSE06": [0.254, 0.518]}, "highest_climb_to_pass_the_defect_upwards_and_downwards_eV": {"r²SCAN+rVV10": [0.549, 0.538], "r²SCAN": [0.579, 0.566], "PBEsol": [0.543, 0.544], "LDA": [0.549, 0.55], "HSE06": [0.619, 0.602]}, "agreement": "The methods agree on the sign of the defect's binding energy to the wall, and span 9% of the largest value. The methods agree on the sign of the barrier of the step through the defect, as the mean of its two directions, less the clean wall's, and span 22% of the largest value. The methods agree on the sign of the highest climb to pass the defect, in the harder direction, less the clean wall's barrier, and span 14% of the largest value.", "as_the_wall_passes": {"states": ["defect deep in A", "wall 6.4 Å below the defect", "top of band 1", "wall 2.8 Å below the defect", "top of band 2", "wall 0.9 Å above the defect", "top of band 3", "wall 4.5 Å above the defect", "defect deep in B"], "energies_eV": {"r²SCAN+rVV10": [0.0, 0.001, 0.2, -0.051, 0.164, -0.292, 0.257, 0.018, -0.001], "r²SCAN": [0.0, 0.0, 0.223, -0.053, 0.177, -0.304, 0.275, 0.015, -0.002], "PBEsol": [0.0, 0.001, 0.211, -0.06, 0.166, -0.288, 0.254, 0.005, -0.001], "LDA": [0.0, 0.003, 0.204, -0.06, 0.161, -0.293, 0.253, 0.007, 0.0], "HSE06": [0.0, 0.001, 0.249, -0.056, 0.199, -0.319, 0.3, 0.013, -0.003]}}, "in_r²SCAN+rVV10": {"clean_wall_energy_mJ_per_m2": 163, "single_domain": {"lattice_Å": {"a": 5.251, "b": 5.039, "c": 5.063}, "change_of_polarisation_as_the_wall_passes_by_Berry_phases_µC_per_cm2": 134.4}, "deep_in_A": {"a vacancy of O": {"distances_of_the_nearest_counter_ions_from_the_empty_site_Å": [2.02, 2.14, 2.18, 3.21]}, "furthest_move_of_a_host_atom": "O, by 0.09 Å"}, "deep_in_B": {"a vacancy of O": {"distances_of_the_nearest_counter_ions_from_the_empty_site_Å": [2.02, 2.14, 2.18, 3.2]}, "furthest_move_of_a_host_atom": "O, by 0.09 Å"}, "at_the_lowest_of_the_wall's_places": {"a vacancy of O": {"distances_of_the_nearest_counter_ions_from_the_empty_site_Å": [2.02, 2.02, 2.33, 3.09]}, "furthest_move_of_a_host_atom": "O, by 0.15 Å"}}, "from_the_last_filled_level_to_the_first_empty_one_on_the_k-mesh_deep_in_A_deep_in_B_and_at_the_lowest_place_eV": {"r²SCAN+rVV10": [1.53, 1.55, 1.39], "HSE06": [2.09, 2.12, 1.97], "with_the_walls_and_no_defect": {"r²SCAN+rVV10": 4.6, "HSE06": 5.71}}, "structure_in_r²SCAN+rVV10": {"about": "The atoms within 3.9 Å of the defect at the lowest of the wall's places, in Å from it.", "atoms": ["Hf 0.195 1.866 -0.745", "Hf 0.378 -1.887 -0.619", "Zr -2.116 -0.280 0.931", "O -1.743 1.557 0.151", "O -0.918 -2.031 1.080", "O 2.310 -0.938 -0.963", "O -0.275 -1.270 -2.424", "O 0.833 2.435 1.116", "O 1.593 -2.036 1.204", "O -0.889 0.181 2.734", "O -2.744 -0.937 -0.945", "O 1.634 0.153 2.575", "O -1.003 1.423 -2.550", "Zr 2.939 -0.254 0.925", "O 1.508 1.427 -2.364", "Hf 0.354 -1.602 2.843", "O 3.169 1.605 0.115", "Hf 0.323 1.883 2.999", "Zr -2.228 -0.287 -2.788", "O -0.974 -3.588 -0.924"]}, "notes_on_the_results": {"doubts": ["The clean barrier in this cell is 20% above that of the same wall in its narrowest cell, for equal areas."]}, "run_times": ["r²SCAN+rVV10 relaxation of the unit cell in our DFT code, with starts or steps proposed by the learned potential PET-MAD, and its Berry phases (12 atoms): 55 s on 8 vCPUs (AMD EPYC).", "r²SCAN+rVV10 relaxations and elastic bands of a clean wall in our DFT code, with starts or steps proposed by the learned potential PET-MAD and a rough term for long-range fields (108 atoms): 1,569 s on 16 vCPUs (AMD EPYC).", "r²SCAN+rVV10 single points in our DFT code, with a search for lower electronic states, 3 runs (108 to 216 atoms): 423 to 12,547 s each on 16 vCPUs (AMD EPYC, Intel Xeon).", "r²SCAN+rVV10 relaxations and elastic bands of the clean wall in the defect's cell, in our DFT code, with starts or steps proposed by the learned potential PET-MAD (216 atoms): 3,221 s on 32 vCPUs (AMD EPYC).", "r²SCAN+rVV10 relaxations of the defect with the wall at one place, in our DFT code, with starts or steps proposed by the learned potential PET-MAD, 6 runs (215 atoms): 218 to 942 s each on 16 vCPUs (AMD EPYC, Intel Xeon).", "r²SCAN+rVV10 relaxations in our DFT code, where the defect's forms at the wall's places differed, from each other's: 9 s on 16 vCPUs (Intel Xeon).", "a search by the learned potential PET-MAD for forms of the defect with one anion moved far, and r²SCAN+rVV10 relaxations in our DFT code of any low ones, 6 runs (215 atoms): 275 to 2,186 s each on 16 vCPUs (AMD EPYC, Intel Xeon).", "r²SCAN+rVV10 elastic bands of one step of the wall, in our DFT code, with starts or steps proposed by the learned potential PET-MAD, 3 runs (215 atoms): 2,074 to 6,946 s each on 16 vCPUs (AMD EPYC).", "r²SCAN relaxation of the unit cell in our DFT code, with starts or steps proposed by the learned potential PET-MAD, and its Berry phases (12 atoms): 61 s on 8 vCPUs (AMD EPYC).", "r²SCAN single points in our DFT code, with a search for lower electronic states, 2 runs (215 to 216 atoms): 948 to 2,192 s each on 16 vCPUs (AMD EPYC).", "PBEsol relaxation of the unit cell in our DFT code, with starts or steps proposed by the learned potential PET-MAD, and its Berry phases (12 atoms): 62 s on 8 vCPUs (AMD EPYC).", "PBEsol single points in our DFT code, with a search for lower electronic states, 2 runs (215 to 216 atoms): 627 to 1,022 s each on 16 vCPUs (AMD EPYC, Intel Xeon).", "LDA relaxation of the unit cell in our DFT code, with starts or steps proposed by the learned potential PET-MAD, and its Berry phases (12 atoms): 55 s on 8 vCPUs (AMD EPYC).", "LDA single points in our DFT code, with a search for lower electronic states, 2 runs (215 to 216 atoms): 319 to 885 s each on 16 vCPUs (AMD EPYC, Intel Xeon).", "HSE06 relaxation of the unit cell in our DFT code, with starts or steps proposed by the learned potential PET-MAD (12 atoms): 60 s on 8 vCPUs (AMD EPYC).", "HSE06 single points in our DFT code, with a search for lower electronic states (216 atoms): 140 s on one H100.", "HSE06 single points in our DFT code, with a search for lower electronic states (215 atoms): 11,142 s on 32 vCPUs (AMD EPYC)."]}